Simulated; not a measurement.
{"formula": "K2NaUSe4", "space_group": "P2/m", "property": "relaxed structure and formation energy", "method": {"name": "r²SCAN+rVV10", "program": "dft", "known_error": "On compounds of Pa to Cm in our tests, with or without rVV10, it missed over 50 measured formation enthalpies by 0.07 to 0.08 eV per atom and 147 volumes by 2.2% on average. Its competing phases and elements may have used any of our builds. Put on one zero, their energies agreed within 0.13 meV per atom in nine of ten, but about one magnetic run in fifty ended in another state."}, "notes": ["A learned potential took the relaxation's first steps, and DFT finished it. No distortion of lower symmetry was looked for, except any that an order of spins or orbitals brings, so the crystal may be unstable against one.", "The values with spin–orbit coupling rest on a further run, with no atom moved and the spins started along c. All the others leave it out. With Pa to Cm we haven't tested the coupling's effect on the formation energy against measurement, and it can differ much between functionals and between programs.", "The hull is built from a list of measured and predicted phases of these elements, in the same method. Most of those were relaxed by a learned potential and then loosely by DFT, which in a few left the potential's cell as it was.", "In our tests the cohesive energies of Th to Cm missed by up to 1 eV per atom.", "A label such as K1 counts that element's sites, in the structure's order.", "The formation energy is relative to bcc K, bcc Na, α-U and trigonal Se.", "Our list of phases has no other structure of this formula, so none was compared.", "A partly filled 5f shell has several states in r²SCAN, and a calculation can end in one that is up to 0.1 eV per atom above the lowest, with another gap and another ranking of the magnetic orders.", "The moments on uranium are the spins alone, without the orbital moment, which opposes the spin and is usually as large or larger. The real moments on uranium, and their order, may be quite different, or they may vanish.", "Uranium has no stable isotope, so this crystal is radioactive.", "Its gap is called direct or indirect in the zone of the magnetic cell, which is twice as large as the crystal's primitive cell and folds its bands. r²SCAN puts the filled 5f levels of uranium too high and the empty ones too low, so the real gap may be much wider than r²SCAN's.", "With spin–orbit coupling a gap in r²SCAN+rVV10 is usually too narrow, so it needn't be nearer the real one than the gap without.", "r²SCAN+rVV10 can choose the wrong magnetic order, or give one to a crystal that really has none."], "structure": {"cell": {"a": 7.282, "b": 4.275, "c": 7.813, "beta": 107.68}, "sites": [["K", "1a", 0, 0, 0], ["K", "1e", 0.5, 0.5, 0], ["Na", "1f", 0, 0.5, 0.5], ["U", "1g", 0.5, 0, 0.5], ["Se", "2m", 0.2664, 0, 0.7056], ["Se", "2n", 0.2826, 0.5, 0.2971]], "relaxed_in": "r²SCAN+rVV10", "before_relaxation": {"source": "a calculated one from the Alexandria database", "space_group": "P2/m", "cell": {"a": 7.442, "b": 4.297, "c": 7.932, "beta": 107.63}, "sites": [["K", "1a", 0, 0, 0], ["K", "1e", 0.5, 0.5, 0], ["Na", "1f", 0, 0.5, 0.5], ["U", "1g", 0.5, 0, 0.5], ["Se", "2m", 0.2694, 0, 0.7029], ["Se", "2n", 0.2867, 0.5, 0.2992]]}}, "values": {"formation_energy_eV_per_atom": -1.461, "energy_above_hull_meV_per_atom": 17, "cohesive_energy_eV_per_atom": 3.94, "band_gap_eV": 0.95, "gap_is_direct": false, "least_direct_gap_eV": 1.05, "density_g_per_cm3": 4.69, "volume_Å3_per_atom": 28.96, "magnetic_order": "antiferromagnetic", "kind_of_order_is_decided_in_this_method": true, "net_moment_μB_per_formula_unit": 0.0, "formation_energy_with_spin_orbit_eV_per_atom": -1.473, "band_gap_with_spin_orbit_eV": 0.8, "dimensions_of_bonding": 3, "is_polar": false, "nearest_neighbours_Å": {"U–Se": 2.67, "Na–Se": 2.95, "K–Se": 3.18}, "neighbours": {"K1": "6 Se (4 at 3.36 and 2 at 3.43 Å) [KSe₆ octahedron, angles 79 to 101°]", "K2": "6 Se (2 at 3.18 and 4 at 3.22 Å) [KSe₆ octahedron, angles 76 to 104°]", "Na": "6 Se (2 at 2.95 and 4 at 3.00 Å) [NaSe₆ octahedron, angles 81 to 99°]", "U": "6 Se (2 at 2.67 and 4 at 2.84 Å) [USe₆ octahedron, angles 82 to 98°]", "Se1": "1 U at 2.67 Å, 2 Na at 3.00 Å and 3 K (2 at 3.22 and 1 at 3.43 Å)", "Se2": "2 U at 2.84 Å, 1 Na at 2.95 Å and 3 K (1 at 3.18 and 2 at 3.36 Å)"}, "lowest_mixture_of_other_formulas": [{"formula": "K3USe4", "space_group": "P2/c", "share_of_atoms": 0.667, "formation_energy_eV_per_atom": -1.505, "structure_is_from": "Alexandria"}, {"formula": "Na3USe4", "space_group": "P2/c", "share_of_atoms": 0.333, "formation_energy_eV_per_atom": -1.425, "structure_is_from": "Alexandria"}], "energy_above_that_mixture_meV_per_atom": 17}, "notes_on_the_results": {"notes": ["Through its 6 Se, Na shares edges with 2 Na and 4 U. Through its 6 Se, U shares edges with 4 Na and 2 U. That count leaves out K."]}, "run_times": {"relaxation_and_ground_state": ["The learned potential PET-OMat, first guess at the structure, which DFT may not use (8 atoms): 8 s on 4 vCPUs (AMD EPYC).", "r²SCAN+rVV10 single point, 2 runs (8 atoms): 23 s (36 k-points, spin-polarised) and 26 s (80 k-points, light settings) on 4 vCPUs (Intel Xeon).", "r²SCAN+rVV10 single point, 9 runs (spin-polarised): from 6 s (16 atoms, 40 k-points, light settings) to 43 s (8 atoms, 256 k-points) on 16 vCPUs, summing to 2.5 min.", "r²SCAN+rVV10 relaxation (8 atoms, 80 k-points, spin-polarised, 7 steps): 3.1 min on 16 vCPUs (Intel Xeon).", "r²SCAN+rVV10 single point, 3 runs (8 atoms, spin-polarised, light settings): from 75 s (96 k-points) to 82 s (80 k-points) on 4 vCPUs (Intel Xeon), summing to 3.9 min.", "r²SCAN+rVV10 single point, 2 runs (16 atoms, spin-polarised, light settings): 18 s (40 k-points) and 34 s (48 k-points) on 16 vCPUs (Intel Xeon).", "r²SCAN+rVV10 single point with band energies, 4 runs (16 atoms, spin-polarised): from 34 s (90 k-points, bands at 10 k-points) to 82 s (90 k-points, bands at 125 k-points) on 16 vCPUs, summing to 3.5 min.", "r²SCAN+rVV10+SOC single point with band energies, 2 runs (16 atoms, 36 k-points): 60 s (with a search for the band edges over many further k-points) and 87 s (bands at 15 k-points) on 16 vCPUs (Intel Xeon).", "Together these used 3.6 vCPU-hours."]}}